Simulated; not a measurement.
{"series": "surface segregation, as the strain changes (dopant: Te; crystal: Ge; face: (001)-2×1; cover: none; in a cell of four dimers)", "what_changes": "the strain", "about": "These values are gathered from the members' own records, and the series may have further members that aren't given here. A pair of members is compared in the methods that have both. The methods disagree on it if two put it in opposite orders, each by more than any stated margin, and it's otherwise too close to tell if one is within that margin. Signs are counted likewise. A percentage is null where the mean size is within the margin. Agreement between methods doesn't show that they're right.", "quantities": [{"quantity": "the segregation energy from a deep layer to the lowest site in the outermost layer of the atoms that it replaces, with any cover left in place, in eV", "methods_and_checks": ["Plane-wave PAW DFT on slabs in the DFT code, with no zero-point terms. The structures were relaxed with r²SCAN+rVV10, and any other method is a single point on those. This sort of step missed our check against measurements. Against 6 measured segregation enthalpies on Si(001) and Ge(001), r²SCAN+rVV10 was off by 0.29 eV on average (53% of their mean size), and too low in 4. On the same structures the error was 0.30 eV (53%) in HSE06-D3(BJ), 0.26 eV (47%) in rev-vdW-DF2, 0.28 eV (51%) in RPBE. Of 9 differences over 0.3 eV between those cases, r²SCAN+rVV10 had the right sign in 8, and was off by 0.39 eV (72%) on average. The references are all one laboratory's, from growth that may not have reached equilibrium, and no compound was checked. RPBE has no dispersion term, so can put a state that dispersion binds, as it does a large adsorbed molecule, far too high. The methods' agreement is therefore also counted without it. "], "members": [{"member": "strained by −3.0% in its plane", "note": "Its own record lists a doubt.", "r²SCAN+rVV10": -3.65, "HSE06-D3(BJ)": -3.82, "rev-vdW-DF2": -3.07, "RPBE": -3.14}, {"member": "none", "note": "Its own record lists a doubt.", "r²SCAN+rVV10": -3.27, "HSE06-D3(BJ)": -3.4, "rev-vdW-DF2": -2.79, "RPBE": -2.93}], "agreement": {"margin": 0.03, "all methods but RPBE": {"on_each_member's_sign": {"agree": 2, "disagree": 0}, "on_each_pair's_order": {"agree": 1, "disagree": 0}}, "all methods": {"on_each_member's_sign": {"agree": 2, "disagree": 0}, "on_each_pair's_order": {"agree": 1, "disagree": 0}}, "HSE06-D3(BJ) against r²SCAN+rVV10": {"on_each_member's_sign": {"agree": 2, "disagree": 0}, "on_each_pair's_order": {"agree": 1, "disagree": 0}, "mean_difference": -0.15, "mean_absolute_difference_as_percent_of_the_mean_size": 4.3, "mean_absolute_difference_in_changes_between_members_as_percent_of_their_mean_size": 10.5}, "rev-vdW-DF2 against r²SCAN+rVV10": {"on_each_member's_sign": {"agree": 2, "disagree": 0}, "on_each_pair's_order": {"agree": 1, "disagree": 0}, "mean_difference": 0.53, "mean_absolute_difference_as_percent_of_the_mean_size": 15.3, "mean_absolute_difference_in_changes_between_members_as_percent_of_their_mean_size": 26.3}, "RPBE against r²SCAN+rVV10": {"on_each_member's_sign": {"agree": 2, "disagree": 0}, "on_each_pair's_order": {"agree": 1, "disagree": 0}, "mean_difference": 0.425, "mean_absolute_difference_as_percent_of_the_mean_size": 12.3, "mean_absolute_difference_in_changes_between_members_as_percent_of_their_mean_size": 44.7}}}, {"quantity": "the segregation energy from a deep layer to the lowest site in the second outermost layer of the atoms that it replaces, with any cover left in place, in eV", "methods_and_checks": ["Plane-wave PAW DFT on slabs in the DFT code, with no zero-point terms. The structures were relaxed with r²SCAN+rVV10, and any other method is a single point on those. This sort of step missed our check against measurements. Against 6 measured segregation enthalpies on Si(001) and Ge(001), r²SCAN+rVV10 was off by 0.29 eV on average (53% of their mean size), and too low in 4. On the same structures the error was 0.30 eV (53%) in HSE06-D3(BJ), 0.26 eV (47%) in rev-vdW-DF2, 0.28 eV (51%) in RPBE. Of 9 differences over 0.3 eV between those cases, r²SCAN+rVV10 had the right sign in 8, and was off by 0.39 eV (72%) on average. The references are all one laboratory's, from growth that may not have reached equilibrium, and no compound was checked. RPBE has no dispersion term, so can put a state that dispersion binds, as it does a large adsorbed molecule, far too high. The methods' agreement is therefore also counted without it. "], "members": [{"member": "strained by −3.0% in its plane", "note": "Its own record lists a doubt.", "r²SCAN+rVV10": -2.07, "HSE06-D3(BJ)": -2.25, "rev-vdW-DF2": -1.8, "RPBE": -1.86}, {"member": "none", "note": "Its own record lists a doubt.", "r²SCAN+rVV10": -1.69, "HSE06-D3(BJ)": -1.85, "rev-vdW-DF2": -1.48, "RPBE": -1.6}], "agreement": {"margin": 0.03, "all methods but RPBE": {"on_each_member's_sign": {"agree": 2, "disagree": 0}, "on_each_pair's_order": {"agree": 1, "disagree": 0}}, "all methods": {"on_each_member's_sign": {"agree": 2, "disagree": 0}, "on_each_pair's_order": {"agree": 1, "disagree": 0}}, "HSE06-D3(BJ) against r²SCAN+rVV10": {"on_each_member's_sign": {"agree": 2, "disagree": 0}, "on_each_pair's_order": {"agree": 1, "disagree": 0}, "mean_difference": -0.17, "mean_absolute_difference_as_percent_of_the_mean_size": 9.0, "mean_absolute_difference_in_changes_between_members_as_percent_of_their_mean_size": 5.3}, "rev-vdW-DF2 against r²SCAN+rVV10": {"on_each_member's_sign": {"agree": 2, "disagree": 0}, "on_each_pair's_order": {"agree": 1, "disagree": 0}, "mean_difference": 0.24, "mean_absolute_difference_as_percent_of_the_mean_size": 12.8, "mean_absolute_difference_in_changes_between_members_as_percent_of_their_mean_size": 15.8}, "RPBE against r²SCAN+rVV10": {"on_each_member's_sign": {"agree": 2, "disagree": 0}, "on_each_pair's_order": {"agree": 1, "disagree": 0}, "mean_difference": 0.15, "mean_absolute_difference_as_percent_of_the_mean_size": 8.0, "mean_absolute_difference_in_changes_between_members_as_percent_of_their_mean_size": 31.6}}}]}